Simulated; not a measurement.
{"material": "amorphous Mg₅₂Al₃₄Si₁₄ oxide", "family": "silicate, aluminate and oxynitride glasses", "design": {"Al": 34, "Mg": 52, "Sr": 0, "La": 0, "Y": 0, "Sc": 0, "Ta": 0, "Ti": 0, "nitrogen": 0}, "nominal_atomic_percent": {"Mg": 22.51, "Al": 14.72, "Si": 6.06, "O": 56.71}, "method": "A learned potential (a NEP fitted to r²SCAN) cooled 16 melts of about 400 atoms from 3548 K at 7 K/ps in LAMMPS. Anions were kept from pairing in the melts, and any percentage of N in the name is of the anions. The densities and neighbours are the potential's, at 300 K, over the 16 that stayed amorphous. The mean coordination counts the anions around a cation, which lie within 2.4 Å of Al, 2.7 Å of Mg and 2.1 Å of Si. The neighbours are counted in the same way. The rest are means over small cells, which the potential quenched faster. r²SCAN in the DFT code relaxed the atoms without spin, in a cell whose volume the potential had set, and HSE06 was run on the result. A gap lies between a cell's highest filled and lowest empty levels at Γ, so tail and defect states count. The formation energy is from the elements' crystals and O₂ and N₂ molecules, with no correction. The quench is many orders of magnitude faster than any real melt's, and the glass has no hydrogen or pores, so a deposited film may be denser or lighter. This composition may crystallise or unmix when it is really melted.", "check_against_measurements": {"summary": "This method's density was compared with 56 measurements on bulk silicate, aluminate and oxynitride glasses, of which 23 were new after the potential's last refit. It was 4% low on average and 11% low at worst, in the only glass with Ta, and a change between two glasses was off by 3.7% (root mean square). Only one glass had Ti, and every one with nitrogen also had Mg, Sr, Sc, Y or La. The number density is the same quantity over the known mean mass, so it has the same errors. No deposited film was compared, and nor was any gap, formation energy or coordination number.", "properties": {"density": {"bar": "met", "least_change_taken_as_resolved": "8%"}, "number density": {"bar": "met", "least_change_taken_as_resolved": "8%"}}}, "density_g_per_cm3": {"mean": 2.834, "standard_error": 0.009}, "atoms_per_nm3": {"mean": 84.416, "standard_error": 0.275}, "mean_coordination": {"mean": 4.508, "standard_error": 0.014}, "formation_energy_ev_per_atom": {"mean": -2.955, "standard_error": 0.006}, "r2scan_gap_ev": {"mean": 3.749, "standard_error": 0.065}, "hse06_gap_ev": {"mean": 4.795, "standard_error": 0.069}, "each_glass_density_g_per_cm3": [2.793, 2.842, 2.792, 2.882, 2.851, 2.846, 2.813, 2.894, 2.887, 2.775, 2.811, 2.792, 2.854, 2.862, 2.812, 2.837], "neighbours": {"Al": {"O": {"number": 4.165, "distance_angstrom": 1.791}}, "Mg": {"O": {"number": 4.867, "distance_angstrom": 2.095}}, "Si": {"O": {"number": 4.005, "distance_angstrom": 1.638}}}, "small_cells": {"asked": 6, "relaxed": 6, "with_hse06": 6, "whose_relaxation_ended_early": 0, "with_crystalline_order": 0}, "run_times": ["a learned potential's quench at 7 K/ps in LAMMPS, 4 melts to a run, 4 runs (397 to 402 atoms): 4,636 to 4,714 s each on 4 vCPUs (AMD EPYC).", "a learned potential's quench of 6 small cells in LAMMPS (81 atoms): 244 s on 4 vCPUs (AMD EPYC).", "r²SCAN relaxation, 6 runs (81 to 83 atoms): 12 to 79 s each on 16 vCPUs (AMD EPYC).", "r²SCAN single point, 6 runs (81 to 83 atoms): 5 to 16 s each on 16 vCPUs (AMD EPYC, Intel Xeon).", "HSE06 single point, 6 runs (81 to 83 atoms): 14 to 31 s each on 16 vCPUs (AMD EPYC, Intel Xeon)."]}